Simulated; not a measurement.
{"formula": "Ni5Pt", "space_group": "P4/mmm", "property": "optical response and colour of a metal", "method": {"name": "r²SCAN", "program": "dft", "known_error": "In our tests on 21 metals, its reflectance near 633 nm missed the measured one by 4 percentage points in the median, but by 19 to 28 in copper, TiN and AuAl₂, and in an earlier test by 38 in VN."}, "notes": ["The spectrum is that of independent particles, without local fields or spin–orbit coupling. The free electrons' damping isn't calculated, but taken as 0.1 eV. The transitions between bands are smeared by 0.1 eV, and their lifetimes, which would smooth peaks and dips, are left out.", "A reflectance is a flat surface's at normal incidence, and the colour is that of its mirror reflection in daylight. They and ε are means over polarisations. The film is free-standing and has that mean ε, and the sunlight is AM1.5G. The sphere is far smaller than the wavelength, and a value for a range is a mean over photon energy.", "These are the figures of the magnetic order that is given, and can change much with that order. The plasma energy and colour can be far off if the moments are false.", "The lowest plasmon is taken as the first energy at which ε₁ rises through zero with an ε₂ under 2, or under 5 if that zero is sharp.", "The remaining notes are on the crystal's structure and ground state.", "r²SCAN can give a metal moments that are too large, or that the real one lacks, and can choose the wrong order."], "caution": "The crystal's structure or ground state is in some doubt; see the notes after the results.", "values": {"unscreened_plasma_energy_of_free_electrons_eV": 6.94, "least_unscreened_plasma_energy_over_polarisations_eV": 6.25, "polarisation_of_plasmon_and_onset": "across c", "lowest_plasmon_eV": null, "interband_onset_eV": null, "reflectance_percent": {"450 nm": 69, "550 nm": 68, "633 nm": 72, "650 nm": 73}, "permittivity_at_633_nm": {"ε1": -17, "ε2": 20}, "interband_ε2": {"0.5 eV": 54, "0.75 eV": 36, "1 eV": 35, "1.25 eV": 37, "1.5 eV": 32, "2 eV": 19, "3 eV": 10, "5 eV": 5.0}, "plasmonic_quality_−ε1/ε2_at_633_nm": 0.81, "colour_CIELAB": {"L*": 87, "a*": 1, "b*": 0, "C*": 1}, "sunlight_absorbed_by_an_opaque_piece_percent": 25, "daylight_through_a_10_nm_film_percent": 19, "width_of_hyperbolic_range_eV": 0.0, "absorption_of_a_small_sphere_in_water_um2_per_um3": {"400 to 700 nm": 13, "700 to 1350 nm": 3.0}, "mean_interband_ε2_from_800_to_2500_nm": 37}, "structure": {"cell": {"a": 2.585, "c": 10.311}, "sites": [["Ni", "1a", 0, 0, 0], ["Ni", "2g", 0, 0, 0.3171], ["Ni", "2h", 0.5, 0.5, 0.1587], ["Pt", "1d", 0.5, 0.5, 0.5]], "relaxed_in": "r²SCAN", "starting_structure": "a calculated one from the Alexandria database"}, "ground_state": {"method": "r²SCAN", "program": "dft", "energy_above_hull_meV_per_atom": 62, "magnetic_order": "ferromagnetic"}, "notes_on_the_results": {"notes": ["The free electrons' plasma energy is 6.94 eV (7.3 across c and 6.3 along c). The plasmon is given for light polarised across c, where the crystal conducts best. That polarisation's ε₁ first rises through zero at 9.02 eV, but with an ε₂ of 2.7 that is too damped to count as a plasmon. With such a loss a zero counts only if its width is under a fifth of its energy, and this one's width is 6.19 eV. That polarisation has no plasmon up to 24 eV.", "For light polarised across c, the ε₂ of the transitions between bands is already over 1 at 0.3 eV, the lowest energy that is looked at, so no onset is given.", "At 633 nm, depending on the polarisation, it reflects 73% across c and 70% along c, a contrast of 4 points by the unrounded values.", "The absorption of a small sphere of it in water has no strong, clear peak between 0.5 and 5 eV, but rises to 84 μm² per μm³ by 5 eV. The sphere's plasmon needs ε₁ near −3.5 and a small ε₂.", "From 7.82 eV to 8 eV, the highest that is looked at, ε₁ is negative for one polarisation and positive for another. But to count as hyperbolic it has to be larger in size than ε₂ in both, and no such range is 0.05 eV wide. Within that stretch it comes nearest at 7.99 eV, where ε is −0.32 + 2.9i across c and 0.19 + 3.2i along c.", "The remaining notes are on the crystal's structure and ground state.", "Another structure of this formula, one from Alexandria in space group Cmmm, lies 55 meV per atom below the crystal."]}, "run_times": {"this_property": ["r²SCAN single point with independent-particle optics (6 atoms, 1,568 k-points, 784-point k-mesh for the optics, 113 bands, k·p interpolation between the k-points, spin-polarised): 3.6 min on 4 vCPUs (AMD EPYC)."]}}